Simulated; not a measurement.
{"formula": "GeAsTe3", "space_group": "P2_1/m", "property": "surface energy and work function", "of": {"face": "(1 0 0)", "terminations": ["Te, with As at 0.88 Å beneath it as cut", "Ge, with Te at 1.34 Å beneath it as cut"]}, "method": {"name": "r²SCAN+rVV10 on a slab", "program": "dft", "known_error": "In our r²SCAN tests, work functions were 0.2 eV too low on average and up to 0.7 (37 faces of 16 crystals), and five elements' mean surface energies within 21% of measurement; compounds' are untested."}, "notes": ["The surface stress is rough: in our test on one face of a metal, it went from 0.8 to 1.9 N/m with the mesh and the thickness.", "The cut breaks 7.2 Ge–Te (2.96 to 3.07 Å) and 2.4 As–Te (3.11 Å) bonds per nm², for the two new faces together.", "The slab's two sides differ, so its energy and stress are their means, and any pair of numbers is in the order of the terminations.", "The slab is bare and stoichiometric. A learned potential (PET-OMat) chose its cut and starting positions, from which r²SCAN+rVV10 relaxed it, with its middle held. A reconstruction may have been missed, and no other thickness was tried.", "The values leave out spin–orbit coupling."], "caution": "Some of these results are doubtful; see the notes after them.", "structure": {"cell": {"a": 7.128, "b": 3.934, "c": 10.529, "beta": 103.98}, "sites": [["Ge", "2e", 0.2267, 0.25, 0.0036], ["As", "2e", 0.3803, 0.25, 0.3507], ["Te", "2e", 0.5157, 0.25, 0.8295], ["Te", "2e", 0.7468, 0.25, 0.495], ["Te", "2e", 0.9672, 0.25, 0.1656]], "relaxed_in": "r²SCAN+rVV10", "starting_structure": "a calculated one from the Alexandria database", "slab": {"atoms": 20, "thickness_A": 13.8, "surface_cell": {"a": 3.93, "b": 10.53, "gamma": 90.0}}}, "values": {"mean_surface_energy_J_per_m2": 0.32, "work_function_eV": [5.1, 4.78], "mean_tensile_surface_stress_averaged_over_directions_N_per_m": 0.7, "outer_atoms_move_out_from_slab_middle_A": [{"Te": 0.02}, {"Ge": -0.03}]}, "ground_state": {"method": "r²SCAN+rVV10", "program": "dft", "energy_above_hull_meV_per_atom": 52, "magnetic_order": "none"}, "notes_on_the_results": {"notes": ["The atoms of so soft a crystal can stay where the learned potential left them, with forces under the limit, so the outer atoms' moves are unsure.", "Another cut of this face gives 0.35 J/m², as the mean of its two sides.", "Another cut of this face gives 0.42 J/m².", "The remaining notes are on the crystal's structure and ground state.", "Another structure of this formula, one built by analogy with a form of SnGeTe₃, in space group P-31m, whose strongest bonds, judged by their lengths, form layers, lies 37 meV per atom below the crystal."]}, "run_times": {"this_property": ["The learned potential PET-OMat, first guess at the structure, which DFT may not use (10 atoms): 12 s on 4 vCPUs (AMD EPYC).", "The learned potential PET-OMat, screening and relaxations of candidate slabs, 3 runs (at most 112 atoms): from 47 s (1 face) to 3.6 min (13 faces) on 16 vCPUs (AMD EPYC), summing to 5.2 min.", "r²SCAN+rVV10 relaxation in a fixed cell (20 atoms, 40 k-points, cell with vacuum, 6 steps): 5 s on one H100 GPU.", "r²SCAN+rVV10 relaxation in a fixed cell, 6 runs (cell with vacuum): from 58 s (20 atoms, 40 k-points, 8 steps) to 3.7 min (40 atoms, 20 k-points, 8 steps) on 16 vCPUs, summing to 12 min.", "r²SCAN+rVV10 single point, 2 runs: 58 s (10 atoms, 700 k-points) and 2.1 min (20 atoms, 70 k-points, cell with vacuum) on 4 vCPUs.", "r²SCAN+rVV10 single point, 11 runs: from 22 s (10 atoms, 840 k-points) to 2.5 min (40 atoms, 49 k-points, cell with vacuum) on 16 vCPUs, summing to 13 min.", "Together these used 8.1 vCPU-hours and 5 s of an H100.", "These runs were for 7 cuts of its faces together."]}}